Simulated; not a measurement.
{"formula": "Ta3FeRu2", "space_group": "Cmmm", "property": "electric field gradients and quadrupole couplings", "method": {"name": "r²SCAN", "program": "dft", "known_error": "In our tests on 74 crystals, none a known magnet or with a U, 83 quadrupole couplings lay typically 10% from the measured ones, but small ones can be far off, and in four salts with nearly degenerate d orbitals Fe's Mössbauer splittings were mostly 1.6 to 3 times too large."}, "notes": ["The gradients are for atoms at rest. Vzz is the tensor's principal value of largest size. A coupling is the size of eQVzz/h, for the isotope's tabulated quadrupole moment Q (Stone, IAEA, INDC(NDS)-0833, 2021). A site's number counts its element's sites in the structure's order.", "Spin–orbit coupling is left out, which can move the gradients at and beside Ta. In our tests it moved some heavy elements' by next to nothing, and Bi's in Bi₂Se₃ by over half.", "The gradients are those of the magnetic state, whose order, uneven filling of the orbitals or slight distortion can give a site a gradient or an asymmetry that the structure's symmetry forbids. Where it makes a site's atoms differ, the largest is given. An NQR line leaves out the hyperfine field of that order, which would split it.", "The remaining notes are on the crystal's structure and ground state.", "r²SCAN puts the magnetic metals Cr, Fe and Co too low in energy beside many of their compounds, so one that has been made can seem unstable, most of all where that element is among its competing phases.", "r²SCAN can give a metal moments that are too large, or that the real one lacks, and can choose the wrong order."], "caution": "Some of these results are doubtful; see the notes after them.", "values": {"sites": {"Ta1": {"Vzz_1e21_V_per_m2": -4.66, "asymmetry": 0.97, "isotope": "181Ta", "quadrupole_coupling_size_MHz": 358, "highest_NQR_line_MHz": 68.9}, "Ta2": {"Vzz_1e21_V_per_m2": 2.17, "asymmetry": 0.31, "isotope": "181Ta", "quadrupole_coupling_size_MHz": 166, "highest_NQR_line_MHz": 35.2}, "Fe": {"Vzz_1e21_V_per_m2": -3.57, "asymmetry": 0.1}, "Ru": {"Vzz_1e21_V_per_m2": 1.9, "asymmetry": 0.45, "Vzz_axis": "along c", "isotope": "101Ru", "quadrupole_coupling_size_MHz": 21.2, "highest_NQR_line_MHz": 6.13}}}, "structure": {"cell": {"a": 4.45, "b": 13.373, "c": 3.097}, "sites": [["Ta", "2a", 0, 0, 0], ["Ta", "4i", 0, 0.3394, 0], ["Fe", "2c", 0.5, 0, 0.5], ["Ru", "4j", 0, 0.1694, 0.5]], "relaxed_in": "r²SCAN", "starting_structure": "a calculated one, made by putting other elements into a structure from the Materials Project or the Crystallography Open Database and relaxing it with the learned potential PET-OMat"}, "ground_state": {"method": "r²SCAN", "program": "dft", "energy_above_hull_meV_per_atom": 20, "magnetic_order": "ferromagnetic", "kind_of_order_is_decided_in_this_method": false}, "notes_on_the_results": {"notes": ["By Löwdin's projections, Ru's d orbitals hold 7.31 electrons, and dxy + dx²−y² − (dxz + dyz)/2 − dz² is 0.00, with z along the axis of Vzz. These counts move charge from anions to cations, so they compare only between sites with like neighbours, and to about 0.03 electron. A positive imbalance makes Vzz more positive, but uneven p orbitals, which aren't counted, often outweigh it.", "At Ta1, Ta2 and Fe, a coarser mesh of k-points may change the gradient by up to a quarter, or by 0.04 × 10²¹ V/m² where it is small.", "Where the asymmetry is near 1, Vzz's sign and axis say little.", "The remaining notes are on the crystal's structure and ground state.", "The magnetic order is undecided, since the lowest states are too close to rank with confidence."]}, "run_times": {"this_property": ["r²SCAN single point with electric field gradients, 2 runs (6 atoms, spin-polarised): 63 s (1,950 k-points) and 83 s (4,104 k-points) on 16 vCPUs (AMD EPYC).", "r²SCAN single point (6 atoms, 1,080 k-points, spin-polarised): 32 s on 16 vCPUs (AMD EPYC).", "Together these used 47 vCPU-minutes."]}}